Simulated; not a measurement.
{"material": "amorphous Al₀.₅Y₀.₅O₁.₂₉N₀.₁₄ on Ge", "family": "amorphous insulators on silicon, germanium and other cubic channels", "design": {"channel": "Ge", "host": "Al", "guest": "Y", "share": 0.5, "nitrogen": 0.1}, "what": "one periodic stack of amorphous Al₀.₅Y₀.₅O₁.₂₉N₀.₁₄ and Ge(001), with two interfaces", "formula": "Al28Y28Ge88N10O85", "method": "A stack is periodic, with two abrupt interfaces on Ge(001), and has no native oxide, interlayer, hydrogen or fixed charge. The insulator has just enough extra anions to take the electrons of the faces' cut bonds. The insulator was melted and quenched between the faces by the learned potential PET-MAD, with every mass set to 25 u, under restraints that keep the channel whole, its back bonds free of anions, the anions apart and the film unpolarised. Then r²SCAN relaxed it for up to about eight steps at one k-point, with the channel's inner planes held, and lined up the two sides by the potentials at their atoms. The insulator's edges are medians over 6 cells of the glass alone, which PET-MAD quenched and r²SCAN relaxed. They are from PBE0 with 1/ε∞ of exact exchange, in one snapshot of PET-MAD's zero-point and 300 K vibrations. The channel's edges are HSE06's at r²SCAN's lattice, with the valence edge raised as spin–orbit coupling raises r²SCAN's. The code is our DFT code, but for the channel's lattice and spin–orbit shift and the glass's ε∞, which are VASP's.", "check_against_measurements": {"summary": "This method failed its check, against internal photoemission from one group on 12 channels and photoemission from seven groups on silicon. Between channels, a change in the insulator's conduction edge over the channel's valence edge was 0.68 eV off (root mean square), where 0.5 was allowed and predicting no change gives 0.70. A change of insulator was 0.69 eV off for electrons, against 0.64, and 0.87 for holes, against 0.92. Without silica, both were about twice as far off as predicting no change. Against internal photoemission, the conduction edges of insulators other than silica lay 0.5 eV too low on silicon, on average, and 0.5 eV too high on germanium. Barriers for holes were 0.7 eV too high on average, and Al₂O₃'s and HfO₂'s on silicon 0.9 to 2.3 eV too high. Nine of the alloy channels weren't compared, SiGe among them. The channel's gap, which the barrier for electrons subtracts, is unchecked, as are the density, the permittivity and the bonds.", "properties": {}}, "caveats": ["The potential feels no long-range field, and it sets where the ions near the interface end up, and so the interface's dipole. Melting eight pairs again in r²SCAN moved their mean barriers by up to 0.7 eV, and the standard errors leave that out.", "A stack has a gap if r²SCAN gives it over 0.3 eV at its one k-point. The others are averaged in, and the mean is unsound if they are the majority.", "By our own rule, a cell is partly crystallised if its cations' strongest Bragg peak is over half a perfect crystal's. Glassy ones have 0.15 to 0.4 of it, and some lie between.", "The hybrid's gaps of these glasses can miss those of real films by about 2 eV either way. Silica's is 9.9 eV against a measured 8.9 (Afanas'ev and Stesmans, 2000)."], "against_photoemission": "This very pair wasn't compared. In the check's Al₂O₃ on Ge, the insulator's conduction edge over the channel's valence edge is 0.58 eV above one group's measured value, and the barrier for holes is 0.48 eV above what follows from that group's gap of the insulator. Nitrogen moves the valence edge, and this design may miss by another amount.", "this_stack": {"electron_barrier_ev": 2.972, "hole_barrier_ev": 1.893, "r2scan_gap_at_one_k_point_ev": 0.007}, "mean_of_all_stacks": {"electron_barrier_ev": 2.642, "hole_barrier_ev": 2.221, "percent_with_a_gap": 60.0}, "partly_crystallised": false, "strongest_bragg_peak_of_the_cations": 0.209, "mean_atom_of_the_channel_faces": {"bonds_to_insulator_anions": 1.812, "bonds_to_insulator_cations": 0.25, "bonds_along_the_face": 0.25, "share_with_under_four_bonds": 0.0}, "largest_force_left_ev_angstrom": 0.068, "quench_ps": 13.8, "structure_from_learned_potential": {"lattice_angstrom": [[11.361, 0.0, 0.0], [0.0, 11.361, 0.0], [0.0, 0.0, 32.278]], "sites_fractional": [["Ge", 0.986, 0.9764, 0.4403], ["Ge", 0.2735, 0.2655, 0.4437], ["Ge", 0.968, 0.5024, 0.443], ["Ge", 0.2816, 0.7879, 0.4399], ["Ge", 0.4509, 0.9394, 0.4382], ["Ge", 0.7859, 0.2759, 0.4429], ["Ge", 0.4731, 0.4852, 0.4442], ["Ge", 0.7781, 0.758, 0.4351], ["Ge", 0.1213, 0.38, 0.4033], ["Ge", 0.3816, 0.1219, 0.399], ["Ge", 0.1321, 0.8785, 0.3951], ["Ge", 0.3715, 0.6268, 0.3973], ["Ge", 0.6229, 0.3713, 0.4013], ["Ge", 0.8801, 0.1272, 0.3973], ["Ge", 0.6261, 0.8736, 0.3983], ["Ge", 0.8763, 0.6216, 0.3894], ["Ge", 0.0067, 0.253, 0.3542], ["Ge", 0.253, 0.0065, 0.3521], ["Ge", 0.0056, 0.7519, 0.3514], ["Ge", 0.2449, 0.4989, 0.3545], ["Ge", 0.5033, 0.2485, 0.354], ["Ge", 0.7487, 0.0028, 0.3537], ["Ge", 0.503, 0.7476, 0.3529], ["Ge", 0.7425, 0.4948, 0.3525], ["Ge", 0.125, 0.125, 0.308], ["Ge", 0.375, 0.375, 0.308], ["Ge", 0.125, 0.625, 0.308], ["Ge", 0.375, 0.875, 0.308], ["Ge", 0.625, 0.125, 0.308], ["Ge", 0.875, 0.375, 0.308], ["Ge", 0.625, 0.625, 0.308], ["Ge", 0.875, 0.875, 0.308], ["Ge", 0.0, 0.0, 0.264], ["Ge", 0.25, 0.25, 0.264], ["Ge", 0.0, 0.5, 0.264], ["Ge", 0.25, 0.75, 0.264], ["Ge", 0.5, 0.0, 0.264], ["Ge", 0.75, 0.25, 0.264], ["Ge", 0.5, 0.5, 0.264], ["Ge", 0.75, 0.75, 0.264], ["Ge", 0.125, 0.375, 0.22], ["Ge", 0.375, 0.125, 0.22], ["Ge", 0.125, 0.875, 0.22], ["Ge", 0.375, 0.625, 0.22], ["Ge", 0.625, 0.375, 0.22], ["Ge", 0.875, 0.125, 0.22], ["Ge", 0.625, 0.875, 0.22], ["Ge", 0.875, 0.625, 0.22], ["Ge", 0.0, 0.25, 0.176], ["Ge", 0.25, 0.0, 0.176], ["Ge", 0.0, 0.75, 0.176], ["Ge", 0.25, 0.5, 0.176], ["Ge", 0.5, 0.25, 0.176], ["Ge", 0.75, 0.0, 0.176], ["Ge", 0.5, 0.75, 0.176], ["Ge", 0.75, 0.5, 0.176], ["Ge", 0.125, 0.125, 0.132], ["Ge", 0.375, 0.375, 0.132], ["Ge", 0.125, 0.625, 0.132], ["Ge", 0.375, 0.875, 0.132], ["Ge", 0.625, 0.125, 0.132], ["Ge", 0.875, 0.375, 0.132], ["Ge", 0.625, 0.625, 0.132], ["Ge", 0.875, 0.875, 0.132], ["Ge", 0.0029, 0.9997, 0.0853], ["Ge", 0.244, 0.2484, 0.0875], ["Ge", 0.9988, 0.4986, 0.087], ["Ge", 0.2513, 0.7499, 0.0886], ["Ge", 0.4976, 0.0049, 0.0879], ["Ge", 0.7531, 0.2449, 0.0862], ["Ge", 0.5043, 0.5035, 0.0883], ["Ge", 0.7506, 0.7474, 0.0837], ["Ge", 0.1107, 0.3618, 0.043], ["Ge", 0.3645, 0.1205, 0.0426], ["Ge", 0.135, 0.8736, 0.0419], ["Ge", 0.3801, 0.6297, 0.0448], ["Ge", 0.632, 0.3826, 0.045], ["Ge", 0.8819, 0.1246, 0.0394], ["Ge", 0.6127, 0.8772, 0.0425], ["Ge", 0.8809, 0.6156, 0.0379], ["Ge", 0.9793, 0.2624, 0.9835], ["Ge", 0.2943, 0.9546, 0.9957], ["Ge", 0.0506, 0.7126, 0.9991], ["Ge", 0.2473, 0.4966, 0.0083], ["Ge", 0.4676, 0.2855, 0.0087], ["Ge", 0.7586, 0.9811, 0.9987], ["Ge", 0.4517, 0.7929, 0.9984], ["Ge", 0.7656, 0.4738, 0.9905], ["Y", 0.9543, 0.6852, 0.8429], ["Al", 0.3491, 0.4594, 0.7879], ["O", 0.1637, 0.9138, 0.5737], ["O", 0.8833, 0.5075, 0.7345], ["N", 0.6872, 0.551, 0.9518], ["N", 0.331, 0.222, 0.6681], ["N", 0.3857, 0.5774, 0.6606], ["Al", 0.4228, 0.9163, 0.7932], ["Y", 0.8745, 0.0786, 0.5333], ["O", 0.3696, 0.3791, 0.4654], ["O", 0.7747, 0.2013, 0.4904], ["O", 0.8811, 0.5035, 0.5446], ["Y", 0.06, 0.7972, 0.5187], ["O", 0.0142, 0.14, 0.9479], ["O", 0.0213, 0.9947, 0.4934], ["Al", 0.1888, 0.0161, 0.7695], ["Al", 0.1238, 0.871, 0.6761], ["N", 0.3787, 0.4375, 0.7329], ["O", 0.8079, 0.8023, 0.8841], ["Y", 0.6926, 0.5593, 0.5242], ["Y", 0.3243, 0.0702, 0.5344], ["Al", 0.8382, 0.825, 0.6592], ["O", 0.8178, 0.8482, 0.9759], ["O", 0.2477, 0.1814, 0.4872], ["O", 0.6328, 0.7013, 0.5627], ["Al", 0.0505, 0.9558, 0.6111], ["Al", 0.2966, 0.8896, 0.6081], ["O", 0.5097, 0.2615, 0.6078], ["O", 0.4366, 0.8662, 0.8469], ["O", 0.2885, 0.077, 0.8097], ["O", 0.5797, 0.928, 0.5733], ["Al", 0.6748, 0.5025, 0.8953], ["Al", 0.7681, 0.5554, 0.7675], ["Al", 0.6075, 0.2396, 0.5656], ["N", 0.1692, 0.6111, 0.9789], ["O", 0.7305, 0.6832, 0.4774], ["O", 0.9503, 0.0576, 0.5947], ["O", 0.6553, 0.551, 0.7299], ["Y", 0.2636, 0.9214, 0.8798], ["O", 0.8987, 0.0562, 0.8677], ["Al", 0.3786, 0.1738, 0.6175], ["O", 0.3564, 0.555, 0.5572], ["Y", 0.8719, 0.3619, 0.8323], ["N", 0.9962, 0.8254, 0.6426], ["O", 0.212, 0.5237, 0.799], ["Al", 0.1453, 0.6658, 0.9252], ["Y", 0.8786, 0.0132, 0.7519], ["O", 0.0439, 0.0276, 0.792], ["O", 0.2023, 0.1265, 0.7314], ["O", 0.9444, 0.4543, 0.6343], ["O", 0.7945, 0.6776, 0.8008], ["O", 0.0388, 0.7722, 0.9469], ["O", 0.8304, 0.4794, 0.8861], ["Y", 0.4666, 0.3893, 0.6635], ["Al", 0.2828, 0.539, 0.7027], ["O", 0.0046, 0.3185, 0.8789], ["O", 0.7949, 0.6748, 0.6499], ["Y", 0.4918, 0.6428, 0.738], ["Y", 0.3861, 0.2094, 0.7445], ["O", 0.7567, 0.9601, 0.8028], ["O", 0.8279, 0.1929, 0.7985], ["O", 0.2707, 0.8746, 0.785], ["Al", 0.0296, 0.5301, 0.527], ["O", 0.2413, 0.6662, 0.7322], ["O", 0.3826, 0.7723, 0.5883], ["O", 0.4995, 0.7714, 0.9472], ["N", 0.2539, 0.7771, 0.4936], ["O", 0.426, 0.1868, 0.8727], ["O", 0.3605, 0.3933, 0.9845], ["O", 0.5498, 0.7748, 0.6887], ["O", 0.112, 0.4133, 0.5121], ["Y", 0.932, 0.647, 0.6029], ["O", 0.0504, 0.5633, 0.8992], ["O", 0.1847, 0.4426, 0.6068], ["Y", 0.5492, 0.6764, 0.632], ["Al", 0.0341, 0.0196, 0.8454], ["Al", 0.6656, 0.1796, 0.6806], ["O", 0.5605, 0.2657, 0.7071], ["Y", 0.6815, 0.286, 0.7604], ["O", 0.6741, 0.1503, 0.8657], ["O", 0.1432, 0.1012, 0.8721], ["O", 0.6157, 0.6448, 0.8769], ["O", 0.5272, 0.2378, 0.9614], ["Al", 0.78, 0.085, 0.8348], ["O", 0.0874, 0.6414, 0.5609], ["O", 0.328, 0.5065, 0.8891], ["O", 0.6148, 0.4995, 0.6389], ["O", 0.1173, 0.8946, 0.7292], ["O", 0.7543, 0.8881, 0.6166], ["O", 0.8048, 0.8883, 0.7076], ["O", 0.2476, 0.7354, 0.8934], ["Al", 0.8362, 0.3517, 0.5247], ["Y", 0.2642, 0.3867, 0.5462], ["O", 0.7377, 0.1182, 0.7247], ["O", 0.3694, 0.0223, 0.6022], ["O", 0.303, 0.3205, 0.8119], ["Y", 0.6058, 0.9302, 0.7194], ["O", 0.5241, 0.1428, 0.5316], ["O", 0.0755, 0.3539, 0.9496], ["O", 0.4744, 0.9404, 0.494], ["Al", 0.0982, 0.221, 0.9089], ["O", 0.5369, 0.2453, 0.7963], ["Al", 0.0916, 0.409, 0.6485], ["O", 0.4436, 0.5777, 0.8043], ["Y", 0.4226, 0.7068, 0.5275], ["O", 0.0525, 0.7201, 0.786], ["Al", 0.5546, 0.2437, 0.8499], ["O", 0.2697, 0.9803, 0.9436], ["O", 0.607, 0.0504, 0.6596], ["O", 0.5191, 0.5607, 0.4885], ["O", 0.0565, 0.8785, 0.8672], ["O", 0.2426, 0.8081, 0.6499], ["O", 0.9908, 0.4986, 0.8176], ["N", 0.5921, 0.3666, 0.8866], ["O", 0.1346, 0.0199, 0.654], ["O", 0.9021, 0.8454, 0.4509], ["O", 0.5408, 0.8109, 0.7755], ["Al", 0.7298, 0.8322, 0.5619], ["Y", 0.6713, 0.7952, 0.8283], ["Y", 0.9071, 0.2378, 0.6195], ["Y", 0.9214, 0.9255, 0.9206], ["O", 0.1377, 0.4919, 0.6913], ["Y", 0.6854, 0.7374, 0.9362], ["Y", 0.7774, 0.4898, 0.6739], ["O", 0.7331, 0.947, 0.5197], ["O", 0.7303, 0.4352, 0.7987], ["O", 0.0704, 0.2562, 0.6591], ["O", 0.6847, 0.3633, 0.5432], ["Y", 0.2584, 0.6249, 0.6111], ["Al", 0.1751, 0.7779, 0.7604], ["Y", 0.4174, 0.6583, 0.8651], ["Al", 0.1852, 0.1583, 0.6773], ["Y", 0.6941, 0.2296, 0.9295], ["O", 0.013, 0.6124, 0.4798], ["O", 0.766, 0.2844, 0.6623], ["Y", 0.1672, 0.4454, 0.856], ["O", 0.4614, 0.0213, 0.7538], ["O", 0.2947, 0.2157, 0.5726], ["O", 0.2329, 0.2848, 0.8908], ["Y", 0.065, 0.5453, 0.7561], ["N", 0.8506, 0.354, 0.962], ["O", 0.7158, 0.1347, 0.5848], ["O", 0.921, 0.2584, 0.5537], ["Al", 0.9578, 0.4317, 0.9175], ["Al", 0.6559, 0.0084, 0.6112], ["N", 0.8581, 0.4043, 0.4673], ["Al", 0.2898, 0.1951, 0.8459], ["O", 0.8794, 0.7774, 0.5547], ["Y", 0.4053, 0.3483, 0.9155], ["Al", 0.5889, 0.0027, 0.5259], ["O", 0.7438, 0.0506, 0.9498]]}, "structure_after_r2scan": {"lattice_angstrom": [[11.361, 0.0, 0.0], [0.0, 11.361, 0.0], [0.0, 0.0, 32.278]], "sites_fractional": [["Ge", 0.9837, 0.9769, 0.4406], ["Ge", 0.2709, 0.2673, 0.4437], ["Ge", 0.964, 0.5058, 0.443], ["Ge", 0.2799, 0.7919, 0.4418], ["Ge", 0.4466, 0.9432, 0.4367], ["Ge", 0.7824, 0.2791, 0.4425], ["Ge", 0.4694, 0.4878, 0.4442], ["Ge", 0.7727, 0.7632, 0.4345], ["Ge", 0.1192, 0.383, 0.4031], ["Ge", 0.3787, 0.1248, 0.3981], ["Ge", 0.1301, 0.8782, 0.3953], ["Ge", 0.368, 0.6298, 0.3976], ["Ge", 0.6199, 0.3743, 0.4012], ["Ge", 0.8785, 0.1293, 0.3974], ["Ge", 0.6224, 0.8782, 0.397], ["Ge", 0.8728, 0.6251, 0.389], ["Ge", 0.0061, 0.2539, 0.3544], ["Ge", 0.2515, 0.0061, 0.3522], ["Ge", 0.005, 0.7523, 0.3515], ["Ge", 0.2454, 0.4997, 0.3546], ["Ge", 0.5024, 0.2495, 0.3539], ["Ge", 0.7496, 0.0034, 0.3537], ["Ge", 0.5015, 0.7474, 0.353], ["Ge", 0.7424, 0.4949, 0.3524], ["Ge", 0.125, 0.125, 0.308], ["Ge", 0.375, 0.375, 0.308], ["Ge", 0.125, 0.625, 0.308], ["Ge", 0.375, 0.875, 0.308], ["Ge", 0.625, 0.125, 0.308], ["Ge", 0.875, 0.375, 0.308], ["Ge", 0.625, 0.625, 0.308], ["Ge", 0.875, 0.875, 0.308], ["Ge", 0.0, 0.0, 0.264], ["Ge", 0.25, 0.25, 0.264], ["Ge", 0.0, 0.5, 0.264], ["Ge", 0.25, 0.75, 0.264], ["Ge", 0.5, 0.0, 0.264], ["Ge", 0.75, 0.25, 0.264], ["Ge", 0.5, 0.5, 0.264], ["Ge", 0.75, 0.75, 0.264], ["Ge", 0.125, 0.375, 0.22], ["Ge", 0.375, 0.125, 0.22], ["Ge", 0.125, 0.875, 0.22], ["Ge", 0.375, 0.625, 0.22], ["Ge", 0.625, 0.375, 0.22], ["Ge", 0.875, 0.125, 0.22], ["Ge", 0.625, 0.875, 0.22], ["Ge", 0.875, 0.625, 0.22], ["Ge", 0.0, 0.25, 0.176], ["Ge", 0.25, 0.0, 0.176], ["Ge", 0.0, 0.75, 0.176], ["Ge", 0.25, 0.5, 0.176], ["Ge", 0.5, 0.25, 0.176], ["Ge", 0.75, 0.0, 0.176], ["Ge", 0.5, 0.75, 0.176], ["Ge", 0.75, 0.5, 0.176], ["Ge", 0.125, 0.125, 0.132], ["Ge", 0.375, 0.375, 0.132], ["Ge", 0.125, 0.625, 0.132], ["Ge", 0.375, 0.875, 0.132], ["Ge", 0.625, 0.125, 0.132], ["Ge", 0.875, 0.375, 0.132], ["Ge", 0.625, 0.625, 0.132], ["Ge", 0.875, 0.875, 0.132], ["Ge", 0.0026, 0.9997, 0.0862], ["Ge", 0.244, 0.2478, 0.088], ["Ge", 0.9968, 0.4988, 0.0871], ["Ge", 0.251, 0.7484, 0.0891], ["Ge", 0.4971, 0.0068, 0.0886], ["Ge", 0.752, 0.2451, 0.0867], ["Ge", 0.5034, 0.5039, 0.0887], ["Ge", 0.7517, 0.7467, 0.0845], ["Ge", 0.1098, 0.3613, 0.0438], ["Ge", 0.3639, 0.1215, 0.0428], ["Ge", 0.132, 0.8719, 0.043], ["Ge", 0.3788, 0.6285, 0.0449], ["Ge", 0.6292, 0.3812, 0.0454], ["Ge", 0.8795, 0.1224, 0.0401], ["Ge", 0.6122, 0.8756, 0.0448], ["Ge", 0.8758, 0.613, 0.0372], ["Ge", 0.9739, 0.2646, 0.9837], ["Ge", 0.2905, 0.955, 0.9986], ["Ge", 0.0487, 0.71, 0.0004], ["Ge", 0.2458, 0.4947, 0.0088], ["Ge", 0.4658, 0.2857, 0.0083], ["Ge", 0.7571, 0.9741, 0.9999], ["Ge", 0.4495, 0.7981, 0.0013], ["Ge", 0.7548, 0.4713, 0.99], ["Y", 0.9338, 0.6686, 0.8453], ["Al", 0.339, 0.456, 0.7877], ["O", 0.1532, 0.9092, 0.5738], ["O", 0.8752, 0.5258, 0.7311], ["N", 0.6703, 0.5467, 0.9522], ["N", 0.3209, 0.211, 0.6687], ["N", 0.3773, 0.5785, 0.665], ["Al", 0.4075, 0.9157, 0.7912], ["Y", 0.8715, 0.0808, 0.5322], ["O", 0.3668, 0.3809, 0.4644], ["O", 0.7714, 0.2083, 0.4909], ["O", 0.8769, 0.5027, 0.5436], ["Y", 0.0559, 0.797, 0.5193], ["O", 0.012, 0.1426, 0.9489], ["O", 0.0187, 0.9941, 0.4939], ["Al", 0.1813, 0.0216, 0.7727], ["Al", 0.1023, 0.861, 0.6753], ["N", 0.3595, 0.4294, 0.7317], ["O", 0.801, 0.7961, 0.8844], ["Y", 0.691, 0.5636, 0.5228], ["Y", 0.3181, 0.0663, 0.5336], ["Al", 0.8225, 0.8199, 0.6564], ["O", 0.8114, 0.8403, 0.9767], ["O", 0.2463, 0.1842, 0.4876], ["O", 0.622, 0.7032, 0.5609], ["Al", 0.0382, 0.9518, 0.6103], ["Al", 0.2849, 0.8853, 0.6087], ["O", 0.4965, 0.262, 0.6071], ["O", 0.4178, 0.8614, 0.8441], ["O", 0.2863, 0.0739, 0.8105], ["O", 0.5696, 0.9318, 0.5706], ["Al", 0.6665, 0.5018, 0.8956], ["Al", 0.757, 0.556, 0.7647], ["Al", 0.5991, 0.2435, 0.5657], ["N", 0.1673, 0.6093, 0.9797], ["O", 0.7213, 0.6896, 0.4764], ["O", 0.9414, 0.0563, 0.5938], ["O", 0.6441, 0.5569, 0.7275], ["Y", 0.2582, 0.9199, 0.8835], ["O", 0.8928, 0.0544, 0.8696], ["Al", 0.3686, 0.1695, 0.6167], ["O", 0.3514, 0.5522, 0.5588], ["Y", 0.8527, 0.3597, 0.8354], ["N", 0.9796, 0.8199, 0.6398], ["O", 0.207, 0.5269, 0.8004], ["Al", 0.1408, 0.665, 0.9259], ["Y", 0.878, 0.987, 0.7499], ["O", 0.0372, 0.0225, 0.794], ["O", 0.1908, 0.1202, 0.7317], ["O", 0.9369, 0.452, 0.6337], ["O", 0.7778, 0.6695, 0.8018], ["O", 0.0346, 0.7692, 0.9483], ["O", 0.8258, 0.4956, 0.8865], ["Y", 0.4581, 0.3849, 0.6642], ["Al", 0.2653, 0.5381, 0.7037], ["O", 0.9932, 0.3197, 0.8808], ["O", 0.7751, 0.6713, 0.6453], ["Y", 0.4824, 0.6475, 0.7352], ["Y", 0.3793, 0.202, 0.7454], ["O", 0.7571, 0.9504, 0.8033], ["O", 0.817, 0.1907, 0.802], ["O", 0.2558, 0.8781, 0.7769], ["Al", 0.0261, 0.5291, 0.5269], ["O", 0.2109, 0.6639, 0.7315], ["O", 0.3752, 0.769, 0.5901], ["O", 0.4979, 0.7822, 0.9502], ["N", 0.252, 0.7827, 0.4957], ["O", 0.4179, 0.1876, 0.8733], ["O", 0.3571, 0.3915, 0.9842], ["O", 0.5402, 0.7766, 0.6862], ["O", 0.1118, 0.4147, 0.5123], ["Y", 0.9224, 0.6433, 0.6015], ["O", 0.0462, 0.5624, 0.9], ["O", 0.1813, 0.4385, 0.6089], ["Y", 0.5485, 0.6744, 0.631], ["Al", 0.0297, 0.022, 0.8476], ["Al", 0.6618, 0.1744, 0.681], ["O", 0.5531, 0.2586, 0.7073], ["Y", 0.6772, 0.2696, 0.761], ["O", 0.6611, 0.1296, 0.8664], ["O", 0.14, 0.1104, 0.8712], ["O", 0.6019, 0.643, 0.8771], ["O", 0.5257, 0.2399, 0.9607], ["Al", 0.7751, 0.0761, 0.8354], ["O", 0.0827, 0.6393, 0.5616], ["O", 0.3262, 0.5037, 0.8869], ["O", 0.602, 0.4944, 0.6398], ["O", 0.0695, 0.8804, 0.7276], ["O", 0.7421, 0.888, 0.6144], ["O", 0.7903, 0.8749, 0.7058], ["O", 0.2457, 0.7333, 0.8951], ["Al", 0.828, 0.3509, 0.5242], ["Y", 0.2602, 0.383, 0.5476], ["O", 0.7342, 0.1047, 0.7242], ["O", 0.3593, 0.0177, 0.6029], ["O", 0.2905, 0.317, 0.8116], ["Y", 0.5959, 0.9302, 0.7175], ["O", 0.5181, 0.1481, 0.5311], ["O", 0.0683, 0.359, 0.9509], ["O", 0.4702, 0.95, 0.4918], ["Al", 0.0924, 0.2258, 0.91], ["O", 0.5288, 0.2368, 0.7966], ["Al", 0.0819, 0.4039, 0.6488], ["O", 0.4396, 0.5714, 0.8004], ["Y", 0.4189, 0.7047, 0.5292], ["O", 0.039, 0.7161, 0.791], ["Al", 0.5498, 0.2319, 0.8498], ["O", 0.2639, 0.9801, 0.9466], ["O", 0.5983, 0.0503, 0.6582], ["O", 0.515, 0.5603, 0.4892], ["O", 0.059, 0.8872, 0.8723], ["O", 0.2257, 0.8023, 0.6498], ["O", 0.9801, 0.4879, 0.8177], ["N", 0.6003, 0.3579, 0.8837], ["O", 0.1193, 0.0122, 0.6547], ["O", 0.8961, 0.8491, 0.4507], ["O", 0.5292, 0.8114, 0.7741], ["Al", 0.721, 0.8335, 0.5597], ["Y", 0.66, 0.793, 0.8275], ["Y", 0.8976, 0.2357, 0.6189], ["Y", 0.915, 0.9193, 0.9211], ["O", 0.1251, 0.4807, 0.6931], ["Y", 0.6769, 0.7352, 0.9366], ["Y", 0.7682, 0.4877, 0.6733], ["O", 0.728, 0.9511, 0.5186], ["O", 0.731, 0.4269, 0.7922], ["O", 0.0616, 0.2504, 0.6584], ["O", 0.6773, 0.3669, 0.5435], ["Y", 0.2514, 0.622, 0.6117], ["Al", 0.1479, 0.7792, 0.7598], ["Y", 0.4057, 0.6553, 0.8604], ["Al", 0.1719, 0.1495, 0.6775], ["Y", 0.6909, 0.2196, 0.9287], ["O", 0.0093, 0.6137, 0.4802], ["O", 0.7606, 0.2817, 0.664], ["Y", 0.1587, 0.4434, 0.8558], ["O", 0.4525, 0.0198, 0.7524], ["O", 0.2829, 0.2095, 0.5727], ["O", 0.2279, 0.2894, 0.8929], ["Y", 0.0519, 0.543, 0.7572], ["N", 0.8431, 0.3538, 0.9617], ["O", 0.7073, 0.1382, 0.5849], ["O", 0.9148, 0.2602, 0.5536], ["Al", 0.9509, 0.4348, 0.9185], ["Al", 0.6451, 0.0094, 0.6094], ["N", 0.854, 0.4076, 0.4667], ["Al", 0.2798, 0.1935, 0.8473], ["O", 0.8677, 0.7715, 0.5528], ["Y", 0.4044, 0.3503, 0.9144], ["Al", 0.5842, 0.0092, 0.524], ["O", 0.7463, 0.0459, 0.9513]]}, "definitions": "The barrier for holes is the channel's valence edge less the insulator's, and that for electrons is the insulator's conduction edge less the channel's. By our own rule, the glass's valence edge passes over one filled level for every 20 anions, which in oxides usually puts it 0.2 to 0.7 eV under the highest, and with nitrogen can put it further. Its conduction edge passes over up to as many empty levels that are spread over fewer than ten atoms.", "run_times": ["r²SCAN and HSE06 on the channel's crystal in our DFT code (8 atoms): 44 s on 16 vCPUs (Intel Xeon).", "melt, quench and vibrations of the glass with PET-MAD, 6 runs (112 atoms): 2,210 to 2,856 s each on 4 vCPUs (AMD EPYC).", "r²SCAN relaxation of the glass in our DFT code, 6 runs (112 atoms): 178 to 834 s each on 16 vCPUs (AMD EPYC, Intel Xeon).", "levels of the glass in our DFT code, once with HSE06 and twice with dielectric-dependent PBE0, 6 runs (112 atoms): 197 to 397 s each on 16 vCPUs (AMD EPYC, Intel Xeon).", "melt and quench of the insulator on the channel with PET-MAD, 10 runs (239 atoms): 533 to 1,146 s each on 16 vCPUs (AMD EPYC, Intel Xeon).", "r²SCAN relaxation of the stack in our DFT code, 10 runs (239 atoms): 267 to 587 s each on 16 vCPUs (AMD EPYC, Intel Xeon)."]}